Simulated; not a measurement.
{"formula": "FeTiO3", "space_group": "R-3", "property": "how the gap and the moments change with volume and pressure", "method": {"name": "a calculation under pressure, starting from the crystal as relaxed in AM05", "program": "VASP 6.6.1", "run_in": "AM05", "as_run": ["VASP calculated the response to pressure, in AM05."], "in_general": "The crystal is held at 2% less and more volume, or 1% if its gap is narrow, with its shape and atoms relaxed, in the ground state's own method and magnetic order. The gap is that method's own, and not a hybrid's. No slope counts where the two sides differ widely, as when another band edge or spin state takes over. Our DFT code or VASP gives each cell's forces, stress, moments and levels. Our DFT code relaxes the atoms, and our own scripts do so for VASP, whose stress they correct for its cutoff. They also choose the cells and take differences.", "caveats": ["The ground state's runs didn't search the filling of the open d or f shell, so a state of lower energy, perhaps with a gap, may have been missed."]}, "values": {"gap's_slope_with_the_logarithm_of_the_volume_in_eV": null, "gap's_slope_with_pressure_in_meV_per_GPa": null, "least_direct_gap's_slope_with_the_logarithm_of_the_volume_in_eV": null, "growth_of_the_moments_for_1%_more_volume_in_%": 0.02, "bulk_modulus_under_hydrostatic_pressure_in_GPa": 197}, "structure": {"cell": {"a": 5.02, "c": 13.898}, "sites": [["Fe", "6c", 0, 0, 0.1494], ["Ti", "6c", 0, 0, 0.3519], ["O", "18f", 0.017, 0.3639, 0.92]], "relaxed_in": "AM05", "starting_structure": "a measured one from the Crystallography Open Database"}, "notes_on_the_results": {"notes": ["VASP calculated the response to pressure, in AM05.", "Under pressure: with 2% less and more volume (steps of 0.02 in ln V), and the shape and atoms relaxed, in the same magnetic order, the pressure changes by +4.13 and −3.75 GPa, which is a bulk modulus of 197 GPa. Each 1% of volume changes a by 0.28% and c by 0.45%.", "The integral of the spin density's size, which is 0.81 μB per atom, changes by −0.05% when squeezed and by +0.03% when stretched, so d ln m/d ln V is 0.02. The net moment doesn't change."]}, "run_times": {"this_calculation": ["The learned potential PET-OMat, finite-difference Hessian to precondition DFT's relaxation, 5 runs (10 atoms): 10 to 15 s each on 4 vCPUs (Intel Xeon), summing to 60 s.", "VASP, AM05 relaxation in a fixed cell, 5 runs (10 atoms, 10×10×10 k-mesh, spin-polarised): from 9.3 min (2 steps) to 18 min (3 steps) on 16 vCPUs, summing to 70 min.", "Together these used 19 vCPU-hours."]}}